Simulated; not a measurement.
{"formula": "CsCuGeF6", "space_group": "C2", "property": "refractive index and optical absorption", "method": {"name": "r²SCAN by independent particles, moved to HSE06's gap, without excitons, local fields, phonons or spin–orbit coupling", "program": "dft", "known_error": "In our tests on 54 crystals with direct gaps over 1.2 eV, it missed the refractive index measured below the gap by 3% on average, while Abbe numbers were about a quarter too high, and absorption near the edge was often only half the measured."}, "notes": ["The onsets share the error of HSE06's gap. In our tests on 80 compounds of Cu or Ag, HSE06 missed the measured gap by 0.35 eV on average, and was usually too narrow.", "The remaining notes are on the crystal's structure and ground state.", "r²SCAN puts Cu's and Ag's filled d levels too high, so such a compound's gap is typically 1 to 2 eV too narrow, and can close."], "structure": {"cell": {"a": 5.68, "b": 9.853, "c": 5.947, "beta": 91.24}, "sites": [["Cs", "2a", 0, 0, 0], ["Cu", "2b", 0, 0.342, 0.5], ["Ge", "2b", 0, 0.6884, 0.5], ["F", "4c", 0.1796, 0.5613, 0.3767], ["F", "4c", 0.1832, 0.7021, 0.7465], ["F", "4c", 0.1889, 0.8225, 0.3766]], "relaxed_in": "r²SCAN", "starting_structure": "a calculated one from the Alexandria database"}, "values": {"refractive_index_at_long_wavelengths": 1.44, "electronic_permittivity": 2.07, "refractive_index_at_589_nm": 1.45, "refractive_index_at_589_nm_by_polarisation": {"at 21° from a": 1.44, "at 20° from c": 1.46, "along b": 1.46}, "birefringence_at_long_wavelengths": 0.015, "birefringence_at_589_nm": 0.019, "abbe_number": 55, "onset_of_direct_absorption_at_1_per_μm_eV": 4.19, "onset_above_band_gap_eV": 0.55, "onset_of_direct_absorption_at_10_per_μm_eV": 7.63, "direct_absorption_at_589_nm_per_μm": 0, "efficiency_of_an_ideal_solar_cell_0.5_μm_thick_by_direct_absorption_percent": 0.1}, "ground_state": {"method": "r²SCAN", "program": "dft", "energy_above_hull_meV_per_atom": 83, "magnetic_order": "none"}, "notes_on_the_results": {"notes": ["Every transition is moved up by 1.56 eV, which makes the least direct gap 3.74 eV, as in HSE06. The band gap in HSE06 is 3.64 eV, and without phonons nothing is absorbed between the two.", "The transition across r²SCAN's least direct gap, at Γ, is forbidden or nearly so: its Kane energy 2|p|²/m is under 0.01 eV. No transition at that point up to 3.0 eV higher has a mean Kane energy of 1 eV.", "Direct absorption that is under 1 per μm, but can still matter in a thick piece, begins at the least direct gap of 3.74 eV.", "Some polarisation reaches 1 per μm at 3.97 eV, and at 5.66 eV all of them do, a spread of 1.69 eV. The first polarisation lies along b and the last along b, 0° apart. In between, the strongest absorption falls back to 2.0 per μm, at 5.61 eV.", "Up to 11 eV, the mean ε₂, smoothed by 0.1 eV, has a peak of 0.54 at 8.3 eV."]}, "run_times": {"this_property": ["HSE06 single point (9 atoms, 4×4×4 k-mesh): 14 s on 16 vCPUs (Intel Xeon).", "r²SCAN single point with independent-particle optics (9 atoms, 5×5×5 k-mesh, 76 bands, k·p interpolation between the k-points): 68 s on 4 vCPUs (Intel Xeon).", "r²SCAN single point with independent-particle optics (9 atoms, 5×5×5 k-mesh, 1 k-point for the optics, 15 empty bands): 32 s on 4 vCPUs (Intel Xeon).", "Together these used 10 vCPU-minutes."]}}